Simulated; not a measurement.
{"formula": "Ag2CoCr2S6", "space_group": "C2/m", "property": "electric field gradients and quadrupole couplings", "method": {"name": "r²SCAN", "program": "dft", "known_error": "In our tests on 74 crystals, none a known magnet or with a U, 83 quadrupole couplings lay typically 10% from the measured ones, but small ones can be far off, and in four salts with nearly degenerate d orbitals Fe's Mössbauer splittings were mostly 1.6 to 3 times too large."}, "notes": ["The gradients are for atoms at rest. Vzz is the tensor's principal value of largest size. A coupling is the size of eQVzz/h, for the isotope's tabulated quadrupole moment Q (Stone, IAEA, INDC(NDS)-0833, 2021). A site's number counts its element's sites in the structure's order.", "The gradients are those of the magnetic state, whose order, uneven filling of the orbitals or slight distortion can give a site a gradient or an asymmetry that the structure's symmetry forbids. Where it makes a site's atoms differ, the largest is given. An NQR line leaves out the hyperfine field of that order, which would split it.", "The remaining notes are on the crystal's structure and ground state.", "r²SCAN can give a metal moments that are too large, or that the real one lacks, and can choose the wrong order."], "caution": "Some of these results are doubtful; see the notes after them.", "structure": {"cell": {"a": 5.973, "b": 9.988, "c": 7.274, "beta": 100.34}, "sites": [["Ag", "4g", 0, 0.1558, 0], ["Co", "2c", 0, 0, 0.5], ["Cr", "4h", 0, 0.3483, 0.5], ["S", "4i", 0.3507, 0, 0.6891], ["S", "8j", 0.1223, 0.163, 0.3278]], "relaxed_in": "r²SCAN", "starting_structure": "a calculated one from the Alexandria database"}, "values": {"sites": {"Ag": {"Vzz_1e21_V_per_m2": -20.7, "asymmetry": 0.01}, "Co": {"Vzz_1e21_V_per_m2": 0.8, "asymmetry": 0.41, "Vzz_axis": "at 62° to its shortest bond (to S)", "isotope": "59Co", "quadrupole_coupling_size_MHz": 8.13, "highest_NQR_line_MHz": 1.71}, "Cr": {"Vzz_1e21_V_per_m2": 1.78, "asymmetry": 0.94, "isotope": "53Cr", "quadrupole_coupling_size_MHz": 6.46, "highest_NQR_line_MHz": 3.68}, "S1": {"Vzz_1e21_V_per_m2": -4.53, "asymmetry": 0.47, "isotope": "33S", "quadrupole_coupling_size_MHz": 7.61, "highest_NQR_line_MHz": 3.94}, "S2": {"Vzz_1e21_V_per_m2": -3.18, "asymmetry": 0.81, "isotope": "33S", "quadrupole_coupling_size_MHz": 5.33, "highest_NQR_line_MHz": 2.94}}}, "ground_state": {"method": "r²SCAN", "program": "dft", "energy_above_hull_meV_per_atom": 68, "magnetic_order": "ferromagnetic", "kind_of_order_is_decided_in_this_method": false}, "notes_on_the_results": {"notes": ["By Löwdin's projections, Co's d orbitals hold 7.73 electrons, and dxy + dx²−y² − (dxz + dyz)/2 − dz² is +0.03, with z along the axis of Vzz. These counts move charge from anions to cations, so they compare only between sites with like neighbours, and to about 0.03 electron. A positive imbalance makes Vzz more positive, but uneven p orbitals, which aren't counted, often outweigh it.", "At Ag, Cr, S1 and S2, a coarser mesh of k-points may change the gradient by up to a quarter, or by 0.04 × 10²¹ V/m² where it is small.", "Where the asymmetry is near 1, Vzz's sign and axis say little.", "The remaining notes are on the crystal's structure and ground state.", "The magnetic order is undecided, since the lowest states are too close to rank with confidence.", "The ground state's bands, in r²SCAN, touch or overlap only slightly, and that functional can close a real gap."]}, "run_times": {"this_property": ["r²SCAN single point with electric field gradients, 2 runs (11 atoms, spin-polarised): 42 s (432 k-points) and 85 s (896 k-points) on 16 vCPUs (AMD EPYC).", "r²SCAN single point (11 atoms, 512 k-points, spin-polarised): 60 s on 16 vCPUs (AMD EPYC).", "Together these used 50 vCPU-minutes."]}}